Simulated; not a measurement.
{"formula": "Ag5ScF8", "space_group": "C2", "property": "spontaneous polarisation and its reversal", "method": {"name": "r²SCAN, by the Berry phase along a path from a relaxed non-polar structure, at 0 K", "program": "The DFT code, with our own scripts for that structure, the path, the branch and the barrier", "known_error": "In our tests on 22 ferroelectric phases, the polarisation at 0 K was typically 28% from the one measured at finite temperature and usually too high, by half or more in all five with barriers under 5 meV per atom. At worst it was 6.6 times the measured one in SrBi₂Ta₂O₉ and 3.5 times in Sn₂P₂S₆, or 1.9 and 2.3 times other published values, which we took up only after seeing those misses. No measurement tests the barrier or the field."}, "notes": ["The polarisation is the change from the reference, a non-polar structure halfway to the reversed crystal, on the one branch that the Berry phase follows over 6 points of a path from there to the crystal, which are interpolated and not relaxed. It is the charge that this route carries, and one that moves other atoms, or turns whole molecules, can give another size or the opposite sign.", "The reference was relaxed with its symmetry held, and is given with its own axes, origin and order of sites.", "The ideal field comes from the path's steepest slope of the energy against the polarisation, with the whole crystal turning over at once. Real crystals switch at far lower fields, by moving the walls between domains, if they don't break down first.", "Of six far references that were found, DFT was given only the two that a learned potential, PET-OMat, chose after relaxing each itself. No value here is the potential's.", "References were sought only in the crystal's primitive cell. An antipolar order that needs a larger cell wasn't tried, and could lie far lower, even below the crystal.", "The remaining notes are on the crystal's structure and ground state.", "r²SCAN puts Cu's and Ag's filled d levels too high, so such a compound's gap is typically 1 to 2 eV too narrow, and can close."], "caution": "Some of these results are doubtful; see the notes after them.", "values": {"spontaneous_polarisation_μC_per_cm2": 5.5, "switching_barrier_upper_bound_meV_per_atom": 29.2, "polar_well_depth_upper_bound_meV_per_atom": -13.0, "ideal_switching_field_upper_bound_MV_per_cm": 176, "its_components_along_the_axes_μC_per_cm2": {"b": 5.5}, "quanta_between_branches_μC_per_cm2": {"b": 57.9}, "shifts_along_the_polarisation_Å": {"Ag1": 0.07, "Ag2": 0.08, "Ag3": 0.08, "Sc": 0.09, "F1": 0.13, "F2": -0.22, "F3": 0.07, "F4": 0.03}, "reference_band_gap_eV": 1.3, "reference_energy_above_the_crystal_meV_per_atom": -9.6, "reference_structure": {"space_group": "P-1", "cell": {"a": 5.71, "b": 6.292, "c": 6.711, "alpha": 98.63, "beta": 108.16, "gamma": 111.18}, "sites": [["Ag", "1a", 0, 0, 0], ["Ag", "2i", 0.1137, 0.3916, 0.8193], ["Ag", "2i", 0.3303, 0.0347, 0.7296], ["Sc", "1h", 0.5, 0.5, 0.5], ["F", "2i", 0.1493, 0.2177, 0.4489], ["F", "2i", 0.2388, 0.7954, 0.0018], ["F", "2i", 0.3104, 0.7155, 0.4557], ["F", "2i", 0.4263, 0.4171, 0.1772]]}}, "structure": {"cell": {"a": 9.285, "b": 7.385, "c": 7.308, "beta": 125.32}, "sites": [["Ag", "2a", 0, 0, 0], ["Ag", "4c", 0.1649, 0.2396, 0.5366], ["Ag", "4c", 0.1527, 0.4824, 0.9844], ["Sc", "2b", 0, 0.7411, 0.5], ["F", "4c", 0.0013, 0.7457, 0.2223], ["F", "4c", 0.0999, 0.1983, 0.8356], ["F", "4c", 0.1863, 0.5468, 0.6514], ["F", "4c", 0.1976, 0.9225, 0.6272]], "relaxed_in": "r²SCAN", "starting_structure": "a calculated one from the Alexandria database"}, "ground_state": {"method": "r²SCAN", "program": "dft", "energy_above_hull_meV_per_atom": 29, "magnetic_order": "none"}, "notes_on_the_results": {"notes": ["The shifts of the crystal's sites run from the reference to the crystal, and are measured from the mean of the F atoms. The largest shift in any direction is 1.04 Å, of Ag.", "Barrier to reversal: at most 29.2 meV per atom, which is the rise out of the reference, since that lies lower. The crystal needs only 19.6 meV per atom, or less, to fall into it, over a hump at 37% of the way. The points between the two are interpolated and not relaxed, and another route could be easier.", "The path has a gap at every point that was calculated.", "The search went on to far references, which take a large shear, or a shift of over 1.2 Å for some atom or 0.56 Å as a root mean square. Their paths' values are printed only for comparison, since a real crystal may well not switch by so long a route.", "A far one, in space group I-4, lies 13.0 meV per atom below the crystal, which is lower than any near one, and so sets the depth of the polar well. Its unrelaxed path's barrier is 33.0 meV per atom from the crystal's side and 46.0 from that lower structure's, and it carries 23.5 μC/cm².", "A far one, in space group F222, lies 37.4 meV per atom above the crystal. Its unrelaxed path's barrier is 67.3 meV per atom, and it carries 52.4 μC/cm².", "The reference lies below the crystal, so the crystal is at best metastable.", "The remaining notes are on the crystal's structure and ground state.", "Another structure of this formula, one built by analogy with a form of TlAg₅F₈, in space group I-4, lies 13 meV per atom below the crystal."]}, "run_times": {"this_property": ["r²SCAN relaxation, 2 runs (14 atoms, 48 k-points): 10 s (2 steps) and 19 s (11 steps) on 16 vCPUs (Intel Xeon).", "r²SCAN relaxation, 3 runs (14 atoms, 45 k-points): from 7 s (2 steps) to 42 s (9 steps) on 4 vCPUs, summing to 60 s.", "r²SCAN single point (14 atoms, 210 k-points): 15 s on 16 vCPUs (Intel Xeon).", "r²SCAN single point, 2 runs (14 atoms): 10 s (6×6×6 k-mesh) and 14 s (192 k-points) on 4 vCPUs (AMD EPYC).", "r²SCAN single point with band energies (14 atoms, 48 k-points, bands at 178 k-points): 12 s on 16 vCPUs (Intel Xeon).", "r²SCAN single point with band energies, 5 runs (14 atoms): from 6 s (4×4×4 k-mesh, bands at 8 k-points) to 21 s (48 k-points, bands at 14 k-points) on 4 vCPUs, summing to 56 s.", "r²SCAN single point with Berry-phase polarisation, 15 runs (14 atoms, 6×6×6 k-mesh): 9 to 31 s each on 16 vCPUs, summing to 5.0 min.", "r²SCAN single point with Berry-phase polarisation, 9 runs (14 atoms, 6×6×6 k-mesh): 19 to 67 s each on 4 vCPUs, summing to 5.8 min.", "The learned potential PET-OMat, screening of polarisation-switching paths (14 atoms, 6 paths): 26 s on 4 vCPUs (AMD EPYC).", "Together these used 2.2 vCPU-hours."]}}